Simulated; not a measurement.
{"formula": "Zr4BiAs2P", "space_group": "P-6m2", "property": "Bader charges", "method": {"name": "r²SCAN, with Bader's analysis of the density", "program": "our DFT code", "known_error": "In our tests on over 100 crystals, our DFT code's and VASP's mean charges of an element differed by 0.01 e in the median, and by about 0.3 e at most, in perchlorates, where our DFT code's match a calculation with all the electrons."}, "notes": ["Sites are numbered by element in the order of the structure's list, and are given only where an element's atoms differ by 0.05 e or more.", "A Bader charge is not an oxidation state: in a salt it's usually smaller, and in an alloy it also counts how the atoms share the space.", "Our own script averages the atoms' charges, and gives any maximum of the density on a bond between two like atoms of a non-metal or metalloid to those atoms.", "Electrons between the atoms, as in an electride, count as an atom's unless the density has a maximum there.", "The values leave out spin–orbit coupling."], "structure": {"cell": {"a": 3.855, "c": 13.286}, "sites": [["Zr", "2g", 0, 0, 0.377], ["Zr", "2h", "1/3", "2/3", 0.1537], ["Bi", "1a", 0, 0, 0], ["As", "2i", "2/3", "1/3", 0.2633], ["P", "1d", "1/3", "2/3", 0.5]], "relaxed_in": "r²SCAN", "starting_structure": "a calculated one from the Open Quantum Materials Database"}, "values": {"mean_charges_e": {"Zr": 1.59, "Bi": -1.2, "As": -1.77, "P": -1.63}, "charges_of_unlike_sites_e": {"Zr1": 1.68, "Zr2": 1.51}, "mean_basin_volumes_Å3": {"Zr": 14.9, "Bi": 33.3, "As": 25.9, "P": 26.0}}, "ground_state": {"method": "r²SCAN", "program": "our DFT code", "energy_above_hull_meV_per_atom": 73, "magnetic_order": "none"}, "run_times": {"this_property": ["Our DFT code, r²SCAN single point with Bader charges (8 atoms, 676 k-points): 15 s on 4 vCPUs (AMD EPYC)."]}}